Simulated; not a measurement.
{"step": "NiO(Cp)* → Ni(Cp)* + O*", "abbreviations": {"Cp": "cyclopentadienyl, C5H5"}, "face": "Ni(111)", "about": "Part of a network of reactions for the thermal atomic layer deposition of Ni on itself. The slab was cut from the crystal at rev-vdW-DF2's lattice (a = 3.497 Å), and is 6.1 Å thick, with its lowest 50% of atoms held. It's a magnet in rev-vdW-DF2, with up to 0.7 μB on an atom, and the learned potentials that proposed its structures take no spin. In rev-vdW-DF2's tests of this slab with Cl, CO and an adatom, a finer k-mesh than the energies' moved an energy of adsorption by up to 0.01 eV (0.8%), a wider cell (where the site was the same) by 0.007 eV (0.4%), and more held layers by 0.01 eV (0.6%), where the percentages are of those energies' mean size. r²SCAN+rVV10 makes the clean slab a stronger magnet than rev-vdW-DF2 does (0.81 μB an atom against 0.65), and can stand apart on it: counted from CH₄ and H₂, it puts a C atom 0.48 eV higher, against at most 0.13 on the pure metals without spin.", "method": "Plane-wave PAW DFT in our DFT code. rev-vdW-DF2 made the structures and vibrations, from starts that learned potentials proposed, and r²SCAN+rVV10, optB88-vdW and RPBE are single points on those structures. optB88-vdW is close kin to rev-vdW-DF2, so their agreement shows little, and RPBE has no dispersion, so it binds large fragments too weakly. A star marks what is adsorbed. Each fragment is alone in its cell on a clean face, where a film that grows is crowded and rough. Energies are electronic, with no zero-point energy unless they say so. The slab is Ni64, with its lowest 32 atoms held, in a cell of 0.85 nm² by 22.5 Å, with a dipole correction. Its k-mesh is 2×2 shifted for structures and 3×3 shifted for energies, which are extrapolated from a Gaussian smearing of 0.2 eV. Each energy had a search for lower electronic states. rev-vdW-DF2's also tested for a magnet, and the other methods have spin only where it found one. Wavenumbers are with the slab held still, so by the reduced mass the stretch of a bond to one of its atoms is too low, by up to about half where that atom is much the lighter. Reactants and products are each at their lowest found, and apart, from runs that aren't among those timed here. Atoms count as bonded within 1.22 times the sum of their covalent radii plus 0.1 Å, and hollows of different stacking aren't told apart.", "search": "The learned potential PET-MAD began 18 scans and 40 guesses with the bonds half made, and refined the lowest, which it also tried at 24 other places. Another learned potential climbed from 32 copies of the lowest tops. DFT tried 4 of the lowest paths, and a lower one may exist. Moves between sites and conformers are taken to be faster than the step. One calculator jumped between all these structures, which is the likely cause of any warning on its trajectory's energy.", "known_errors": ["Against 15 barriers of small molecules on Ru, Rh, Ir and NiAl, derived from measurements (three are those of functionals that match molecular beams, one of them RPBE), the mean absolute error was 0.41 eV (46% of the mean size) in rev-vdW-DF2, 0.50 (55%) in r²SCAN+rVV10, 0.35 (39%) in optB88-vdW and 0.16 (18%) in RPBE. On average rev-vdW-DF2 put the 7 from the gas 0.56 eV (77%) too low, the 5 splittings on the surface 0.29 eV (31%) too low and the 3 recombinations 0.28 eV (22%) too high. In rev-vdW-DF2, 29 differences between them of over 0.2 eV (0.87 on average) were 58% off, and 86% had the right sign. So rev-vdW-DF2 missed our pass mark (0.2 eV and 25%, with differences under 50% off and 85% right in sign). RPBE met it. Trends between faces are barely tested. No measured case had a halogen, a precursor or a large ligand, or was on Mo or a silicide.", "In all 26 whole reactions that were checked against tabulated enthalpies (of metal halides, carbonyls and RuO₄), all four methods put the way from the gaseous precursor to the film too far uphill, by a mean 1.6 to 1.9 eV a molecule (47% to 57% of the mean size). Their spread doesn't show this error, and how it's shared among the steps is unknown.", "A random 162 steps were searched again on PET-MAD alone, about three times as hard and from another seed. In rev-vdW-DF2 its top was over 0.1 eV lower (about 14% of a typical barrier) in 24, and that much higher in 11. Only 10 of the lower ones were converged saddles that lead to the products, and those were at most 0.5 eV lower.", "As a test of the program alone, VASP made r²SCAN+rVV10 single points on the same structures for 1099 steps of smaller fragments without spin. Its barriers differed from our DFT code's by a mean 0.004 eV (0.6% of their mean size), and by at most 0.03."], "outcome": "The top is a saddle that was converged on DFT's forces, with a negative curvature along its mode. DFT relaxations from its two sides gave the structures before and after it. Those could stop at 0.05 eV/Å, so either may be a shelf and no true minimum.", "top_above_the_reactants_eV": {"rev-vdW-DF2": 0.3, "r²SCAN+rVV10": 0.21, "optB88-vdW": 0.21, "RPBE": -0.31, "range": "0.61 eV, 237% of their mean size (0.09 eV without RPBE)"}, "reaction_energy_eV": {"rev-vdW-DF2": -0.06, "r²SCAN+rVV10": -0.06, "optB88-vdW": -0.14, "RPBE": -0.73, "range": "0.67 eV, 271% of their mean size (0.08 eV without RPBE)", "signs": "agree"}, "rates": {"about": "By transition-state theory, at kT/h over the highest in free energy of the top and the two sides, with no tunnelling, diffusion or count of equivalent paths. Where two fragments meet, a constant is per site, and is to be multiplied by both coverages. The adsorbate's atoms vibrate harmonically on a rigid slab, with imaginary modes and those under 50 cm⁻¹ raised to that, which understates the entropy of what is loosely bound.", "°C": [200, 300, 400], "forward": {"rev-vdW-DF2_zero_point_change_to_the_top_eV": 0.07, "rev-vdW-DF2_prefactor_over_the_top_at_300_°C_per_s": "3.2e+13", "log10_rate_constant_per_s": {"rev-vdW-DF2": [9.6, 10.3, 10.8], "r²SCAN+rVV10": [10.5, 11.1, 11.4], "optB88-vdW": [10.5, 11.1, 11.4], "RPBE": [13.0, 13.1, 13.1], "range": [3.4, 2.8, 2.3], "range_without_RPBE": [0.9, 0.8, 0.6]}}, "backward": {"rev-vdW-DF2_zero_point_change_to_the_top_eV": -0.02, "rev-vdW-DF2_prefactor_over_the_top_at_300_°C_per_s": "2.8e+12", "log10_rate_constant_per_s": {"rev-vdW-DF2": [8.7, 9.4, 9.9], "r²SCAN+rVV10": [9.8, 10.3, 10.6], "optB88-vdW": [8.9, 9.5, 10.0], "RPBE": [5.1, 6.3, 7.3], "range": [4.7, 4.0, 3.3], "range_without_RPBE": [1.1, 0.9, 0.7]}}}, "in_rev-vdW-DF2": {"apart": {"NiO(Cp)*": "Ni to 3 Ni; C to 1 Ni (×2); C to 2 Ni; O to 3 Ni", "Ni(Cp)*": "Ni to 3 Ni", "O*": "O to 3 Ni"}, "along_the_path": {"before": {"eV_against_the_top_on_the_structures_mesh": -0.16, "parting_Ni1–O12_Å": 1.9, "bonded": "Ni to 2 Ni; O to 3 Ni"}, "top": {"eV_against_the_top_on_the_structures_mesh": 0.0, "parting_Ni1–O12_Å": 2.37, "bonded": "Ni to 3 Ni; O to 3 Ni"}, "after": {"eV_against_the_top_on_the_structures_mesh": -0.36, "parting_Ni1–O12_Å": 3.96, "bonded": "Ni to 3 Ni; O to 3 Ni"}}, "at_the_top": {"bonds_to_the_slab_Å": {"Ni1–Ni(s)": [2.33, 2.37, 2.47], "O12–Ni(s)": [1.85, 1.86, 1.87]}, "own_bonds_Å": {"Ni1–C2": 2.07, "Ni1–C4": 2.08, "C2–C4": 1.44, "Ni1–C6": 2.13, "C4–C6": 1.43, "Ni1–C8": 2.14, "C6–C8": 1.43, "Ni1–C10": 2.11, "C2–C10": 1.43, "C8–C10": 1.43}, "bader_charge_e": -0.59, "bader_charges_e": {"Ni1": 0.44, "C2": -0.1, "C4": -0.1, "C6": -0.09, "C8": -0.08, "C10": -0.09, "O12": -0.89}, "work_function_eV": {"clean": 5.33, "with_it": 4.53}, "d_band_centre_of_the_bonded_atoms_when_clean_eV": -1.46, "moment_of_the_cell_μB": {"clean": 41.45, "with_it": 41.76}, "largest_move_of_a_slab_atom_Å": 0.11, "wavenumbers_cm-1": "85i 40 48 66 114 140 280 286 302 366 380 468 550 558 774 786 800 802 804 869 877 986 995 1032 1036 1103 1244 1308 1311 1398 1407 3130 3135 3143 3148 3157", "structure_Å": "Ni1 0.00 0.00 1.90; C2 -0.10 1.55 3.26; H3 -0.40 2.56 3.02; C4 1.25 1.03 3.21; H5 2.13 1.59 2.92; C6 1.21 -0.34 3.62; H7 2.06 -1.02 3.66; C8 -0.15 -0.66 3.93; H9 -0.51 -1.65 4.21; C10 -0.95 0.49 3.71; H11 -2.03 0.56 3.84; O12 -0.98 -2.05 1.22; Ni(s) 0.28 -1.42 0.02; Ni(s) -1.06 0.81 -0.01; Ni(s) 1.44 0.75 0.04; Ni(s) -2.30 -1.36 0.10; Ni(s) -1.03 -3.56 0.11"}}, "notes": ["In RPBE the top lies below the reactants or the products, so the barrier is only the rise to the higher of those."], "run_times": ["a search for a fragment's poses with the learned potential PET-MAD (76 atoms): 540 s on 16 vCPUs (Intel Xeon).", "a search for a step's saddles with the learned potential PET-MAD (76 atoms): 643 s on 16 vCPUs (Intel Xeon).", "rev-vdW-DF2 search for a saddle and its ends in our DFT code, with the learned potential PET-MAD choosing the steps, 2 runs (76 atoms): 506 to 4,630 s each on 16 vCPUs (AMD EPYC, Intel Xeon).", "rev-vdW-DF2 relaxation of a slab in our DFT code (64 atoms): 78 s on 16 vCPUs (AMD EPYC).", "rev-vdW-DF2 single point on a slab in our DFT code, with a search for lower electronic states, 3 runs (64 to 76 atoms): 145 to 341 s each on 16 vCPUs (AMD EPYC, Intel Xeon).", "r²SCAN+rVV10 single point on a slab in our DFT code, with a search for lower electronic states, 2 runs (64 to 76 atoms): 472 to 550 s each on 16 vCPUs (AMD EPYC, Intel Xeon).", "optB88-vdW single point on a slab in our DFT code, with a search for lower electronic states, 2 runs (64 to 76 atoms): 158 to 168 s each on 16 vCPUs (AMD EPYC).", "RPBE single point on a slab in our DFT code, with a search for lower electronic states, 2 runs (64 to 76 atoms): 201 to 316 s each on 16 vCPUs (AMD EPYC, Intel Xeon).", "searches for saddles and their ends with a learned potential, and not DFT (76 atoms): 20 s on one shared H100.", "rev-vdW-DF2 force constants of an adsorbate by finite differences in our DFT code, 2 runs (76 atoms): 1,331 to 2,243 s each on 16 vCPUs (Intel Xeon)."]}